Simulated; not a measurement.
{"formula": "K3Mg2PaO6", "space_group": "C2/m", "property": "spin–orbit splittings at the band edges", "method": {"name": "r²SCAN with spin–orbit coupling", "program": "dft", "known_error": "In our tests on 11 semiconductors with no atom heavier than tellurium, r²SCAN's split-off energies were typically 5% under the measured ones (in Carrier and Wei, arXiv:cond-mat/0403409), while its gaps are usually too narrow, and its spin splittings have had only one test against measurement (Sakano et al., arXiv:1205.3005)."}, "notes": ["The bands, and so the gap, were made self-consistent with spin–orbit coupling, with no atom moved.", "The crystal has an inversion, which with time reversal keeps every level twofold, so no band's spins are split.", "Coordinates of k are in the reciprocal axes of the conventional cell.", "The remaining notes are on the crystal's structure and ground state.", "Few compounds of Pa have been made, so a missing competing phase is likelier than usual.", "Where empty 5f levels set the gap, that in r²SCAN can be far narrower than a hybrid functional's, and we haven't tested it against measurement.", "With spin–orbit coupling a gap in r²SCAN is usually too narrow, so it needn't be nearer the real one than the gap without."], "values": {"r²SCAN_gap_without_the_coupling_eV": 3.69, "r²SCAN_gap_with_the_coupling_eV": 3.49, "valence_top_at": "zone-boundary point k = (0, 1, 0)", "conduction_bottom_at": "zone-boundary point k = (0, 1, 0.5)", "valence_spin_splitting_meV": 0, "valence_spin_splitting_coefficient_α_eV_Å": 0, "conduction_spin_splitting_meV": 0, "conduction_spin_splitting_coefficient_α_eV_Å": 0}, "structure": {"cell": {"a": 5.656, "b": 9.821, "c": 6.419, "beta": 106.8}, "sites": [["K", "2a", 0, 0, 0], ["K", "4g", 0, 0.3245, 0], ["Mg", "4h", 0, 0.1666, 0.5], ["Pa", "2d", 0, 0.5, 0.5], ["O", "4i", 0.2276, 0, 0.6836], ["O", "8j", 0.2274, 0.3334, 0.6808]], "relaxed_in": "r²SCAN", "starting_structure": "a guess, made by putting other elements into a structure that a learned potential had relaxed, and scaling its cell"}, "ground_state": {"method": "r²SCAN", "program": "dft", "energy_above_hull_meV_per_atom": 86, "magnetic_order": "none"}, "notes_on_the_results": {"notes": ["Without the coupling, the valence edge at the zone-boundary point k = (0, 1, 0) has three levels within 565 meV. With it, the second pair of levels there lies 390 meV lower than the first, and the third 962 meV lower. The closest fit to one threefold level has a split-off energy of 660 meV. That doesn't count as a value, since levels so far apart may be unrelated, and fit by chance.", "Without the coupling, the conduction edge isn't a threefold level that lies clear of the other bands, so it gets no split-off energy."]}, "run_times": {"this_property": ["r²SCAN+SOC single point with band energies (12 atoms, 4×4×4 k-mesh, with a search for the band edges over many further k-points): 10 s on 16 vCPUs (Intel Xeon)."]}}